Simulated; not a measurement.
{"formula": "BaF2", "space_group": "Fm-3m", "property": "relaxed structure and ground state", "method": {"name": "r²SCAN", "program": "ABINIT 10.8.3", "in_general": "The crystal is relaxed with density functional theory in ABINIT, a plane-wave PAW code, using r²SCAN, a meta-GGA functional, with spin. DFT starts from a learned potential's guess (PET-MAD or PET-OMat) where that lies near the starting structure, and from the starting structure too where the guess goes far. A few collinear magnetic orders are tried wherever a moment survives, and the relaxation keeps the starting symmetry unless such an order lowers it. All this is at 0 K, for perfectly ordered crystals, without zero-point energy, spin–orbit coupling, a Hubbard U or long-range dispersion forces. ABINIT's PAW files are the JTH set, which was made with PBE.", "caveats": ["With this program's PAW files, the formation energies of some oxides, nitrides and fluorides lay 0.04 to 0.07 eV per atom from another program's in tests."]}, "values": {"volume_Å3_per_atom": 20.11, "density_g_per_cm3": 4.83, "formation_energy_eV_per_atom": -4.146, "band_gap_eV": 7.29, "least_direct_gap_eV": 7.38, "magnetic_order": "none"}, "structure": {"cell": {"a": 6.226}, "sites": [["Ba", "4a", 0, 0, 0], ["F", "8c", 0.25, 0.25, 0.25]], "relaxed_in": "r²SCAN", "starting_structure": "a measured one from the Crystallography Open Database", "before_relaxation": {"space_group": "Fm-3m", "cell": {"a": 6.2}, "sites": [["Ba", "4a", 0, 0, 0], ["F", "8c", 0.25, 0.25, 0.25]]}}, "measured": ["Measured at an unlisted temperature: a = 6.200 Å (Wyckoff, Crystal Structures, volume 1, 1963; COD 9009004). The relaxed volume is 1.3% larger."], "notes_on_the_results": {"notes": ["Relaxed BaF₂: space group Fm-3m, 3 atoms in the primitive cell, 20.11 Å³ per atom, 4.83 g/cm³", "Neighbours: Ba has 8 F at 2.70 Å [BaF₈ cube]. F has 4 Ba at 2.70 Å.", "Formation energy: −4.146 eV per atom, from bcc Ba (space group Im-3m) and F₂ molecules.", "Magnetism: no moments survive from a start with parallel spins.", "Band gap (r²SCAN): 7.29 eV, indirect, from a point near k = (0.46, 0.46, 0) to Γ. The least direct gap is 7.38 eV, at Γ. Here k is in the reciprocal axes of the conventional cell."]}, "run_times": {"this_calculation": ["ABINIT, r²SCAN single point, 2 runs (3 atoms): 26 s (7×7×7 k-mesh) and 34 s (5×5×5 k-mesh, spin-polarised, light settings) on 16 vCPUs (Intel Xeon).", "The learned potential PET-OMat, finite-difference Hessian to precondition DFT's relaxation (3 atoms): 10 s on 4 vCPUs (AMD EPYC).", "ABINIT, r²SCAN relaxation (3 atoms, 5×5×5 k-mesh, 3 steps): 55 s on 16 vCPUs (Intel Xeon).", "ABINIT, r²SCAN single point with band energies (3 atoms, 5×5×5 k-mesh, bands at 57 k-points): 27 s on 16 vCPUs (Intel Xeon).", "Together these used 39 vCPU-minutes."]}}